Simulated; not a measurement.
{"formula": "Ag8TiS6", "space_group": "Pmn2_1", "property": "relaxed structure and formation energy", "method": {"name": "r²SCAN", "program": "dft", "known_error": "On compounds other than oxides and halides in our tests, it missed measured formation enthalpies by 0.06 eV per atom and volumes by 1.6% on average. Its competing phases and elements may have used any of our builds. Put on one zero, their energies agreed within 0.13 meV per atom in nine of ten, but about one magnetic run in fifty ended in another state."}, "notes": ["A learned potential took the relaxation's first steps, and DFT finished it. No distortion of lower symmetry was looked for, except any that an order of spins or orbitals brings, so the crystal may be unstable against one.", "The hull is built from a list of measured and predicted phases of these elements, in the same method. Most of those were relaxed by a learned potential and then loosely by DFT, which in a few left the potential's cell as it was.", "In our tests the cohesive energies of 22 transition metals missed by 0.4 eV per atom on average, and a compound carries its elements' errors in proportion.", "A label such as Ag1 counts that element's sites, in the structure's order.", "The formation energy is relative to fcc Ag, ω-Ti (lower in r²SCAN than its usual form) and orthorhombic S₈.", "r²SCAN puts Cu's and Ag's filled d levels too high, so such a compound's gap is typically 0.6 to 1.1 eV too narrow, and can close."], "structure": {"cell": {"a": 7.684, "b": 7.487, "c": 10.59}, "sites": [["Ag", "2a", 0, 0.1223, 0], ["Ag", "2a", 0, 0.1959, 0.4395], ["Ag", "4b", 0.1992, 0.0252, 0.2349], ["Ag", "4b", 0.2051, 0.609, 0.8327], ["Ag", "4b", 0.2215, 0.6528, 0.1163], ["Ti", "2a", 0, 0.7597, 0.4851], ["S", "2a", 0, 0.3025, 0.216], ["S", "2a", 0, 0.5227, 0.6218], ["S", "2a", 0, 0.7816, 0.9773], ["S", "2a", 0, 0.9973, 0.6211], ["S", "4b", 0.2461, 0.7438, 0.366]], "relaxed_in": "r²SCAN", "before_relaxation": {"source": "a calculated one from the Alexandria database", "space_group": "Pmn2_1", "cell": {"a": 7.708, "b": 7.559, "c": 10.696}, "sites": [["Ag", "2a", 0, 0.1203, 0], ["Ag", "2a", 0, 0.1896, 0.442], ["Ag", "4b", 0.1997, 0.0199, 0.2378], ["Ag", "4b", 0.2053, 0.6096, 0.8357], ["Ag", "4b", 0.225, 0.6503, 0.1188], ["Ti", "2a", 0, 0.7611, 0.4879], ["S", "2a", 0, 0.2956, 0.2202], ["S", "2a", 0, 0.528, 0.6268], ["S", "2a", 0, 0.7786, 0.9836], ["S", "2a", 0, 0.9971, 0.6245], ["S", "4b", 0.2468, 0.7417, 0.3698]]}}, "values": {"formation_energy_eV_per_atom": -0.4, "energy_above_hull_meV_per_atom": 0, "cohesive_energy_eV_per_atom": 3.43, "band_gap_eV": 1.15, "gap_is_direct": true, "least_direct_gap_eV": 1.15, "density_g_per_cm3": 6.01, "volume_Å3_per_atom": 20.31, "magnetic_order": "none", "dimensions_of_bonding": 3, "is_polar": true, "nearest_neighbours_Å": {"Ti–S": 2.28, "Ag–S": 2.43}, "neighbours": {"Ag1": "4 S (1 at 2.56, 2 at 2.61 and 1 at 2.66 Å) and 2 Ag at 3.01 Å [AgS₄ tetrahedron, angles 97 to 126°]", "Ag2": "3 S (1 at 2.43, 1 at 2.50 and 1 at 3.12 Å, the nearest two 161° apart), 6 Ag (2 at 2.92, 2 at 2.95 and 2 at 3.06 Å) and 1 Ti at 3.30 Å", "Ag3": "3 S (1 at 2.55, 1 at 2.59 and 1 at 2.61 Å) and 5 Ag at 2.95 to 3.06 Å", "Ag4": "4 S at 2.55 to 2.81 Å and 5 Ag at 2.92 to 3.15 Å", "Ag5": "5 S (3 at 2.45 to 2.74 and 2 at 3.30 to 3.38 Å) and 4 Ag (1 at 3.02, 2 at 3.06 and 1 at 3.07 Å) [1 more S at 3.99 Å]", "Ti": "4 S (2 at 2.28 and 2 at 2.29 Å) and 1 Ag at 3.30 Å [TiS₄ tetrahedron, angles 102 to 113°]", "S1": "8 Ag (6 at 2.50 to 2.66 and 2 at 3.30 Å)", "S2": "1 Ti at 2.29 Å and 5 Ag (2 at 2.51, 2 at 2.81 and 1 at 3.12 Å)", "S3": "5 Ag (2 at 2.45, 2 at 2.55 and 1 at 2.56 Å)", "S4": "1 Ti at 2.29 Å and 3 Ag (1 at 2.43 and 2 at 2.61 Å)", "S5": "1 Ti at 2.28 Å and 4 Ag at 2.55 to 2.74 Å"}, "lowest_mixture_of_other_formulas": [{"formula": "Ag2S", "space_group": "Cmcm", "share_of_atoms": 0.8, "formation_energy_eV_per_atom": -0.125, "structure_is_from": "the Materials Project"}, {"formula": "TiS2", "space_group": "P-3m1", "share_of_atoms": 0.2, "formation_energy_eV_per_atom": -1.498, "structure_is_from": "the Materials Project"}], "energy_above_that_mixture_meV_per_atom": -1}, "measured": ["Measured on TiAg8S6 (Pna21): volume 19.98 Å³/atom (diffraction)."], "notes_on_the_results": {"notes": ["Through its 3 to 5 S, each Ag shares a face with 0 to 1 Ag, edges with 0 to 4 Ag, and corners with 11 to 17 Ag (Ag–S–Ag 69 to 165°) and 2 to 3 Ti. Through its 4 S, Ti shares corners with 18 Ag.", "Another structure of this formula, a measured one (COD 1509988) in space group Pna2_1, lies 5 meV per atom above the crystal, which counts as a tie, and has nearly the same volume.", "No moments survive from a start with parallel spins.", "The band gap is direct, at Γ."]}, "run_times": {"relaxation_and_ground_state": ["The learned potential PET-MAD, first guess at the structure, which DFT may not use (30 atoms): 17 s on 4 vCPUs (AMD EPYC).", "r²SCAN single point, 2 runs (30 atoms): 32 s (3×3×3 k-mesh, spin-polarised) and 41 s (72 k-points) on 16 vCPUs (Intel Xeon).", "r²SCAN relaxation (30 atoms, 3×3×3 k-mesh, 6 steps): 48 s on 16 vCPUs (Intel Xeon).", "r²SCAN single point with band energies, 3 runs (30 atoms, 3×3×3 k-mesh): from 20 s (bands at 17 k-points) to 43 s (bands at 19 k-points) on 16 vCPUs (Intel Xeon), summing to 1.8 min.", "Together these used 62 vCPU-minutes."]}}